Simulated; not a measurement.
{"formula": "CeEuCoH6", "space_group": "F-43m", "property": "a calculation that gave no result", "of": {"calculation": "the spins' linear response", "settings": {"transition": "Néel", "functional": "r2SCAN+U"}}, "method": {"name": "the spins' linear response, for the crystal as relaxed in r²SCAN", "program": "dft"}, "notes": ["The remaining notes are on the crystal's structure and ground state.", "r²SCAN leaves the 4f electron of trivalent Ce at the Fermi level, which can make an insulator a metal. A partly filled 4f shell has several states in r²SCAN, and a calculation can end in one that is up to 0.1 eV per atom above the lowest. r²SCAN can make the volume of a compound of divalent Eu 5% too small.", "r²SCAN puts europium's filled 4f states too high, so the real gap may be much wider than r²SCAN's.", "r²SCAN can choose the wrong magnetic order, or give one to a crystal that really has none.", "r²SCAN puts the magnetic metals Cr, Fe and Co too low in energy beside many of their compounds, so this crystal's energy above the hull may be too high."], "caution": "The crystal's structure or ground state is in some doubt; see the notes after the results.", "structure": {"cell": {"a": 7.24}, "sites": [["Ce", "4a", 0, 0, 0], ["Eu", "4b", 0.5, 0.5, 0.5], ["Co", "4c", 0.25, 0.25, 0.25], ["H", "24g", 0.017, 0.25, 0.25]], "relaxed_in": "r²SCAN", "starting_structure": "a calculated one, made by putting other elements into a structure from the Materials Project or the Crystallography Open Database and relaxing it with the learned potential PET-OMat"}, "ground_state": {"method": "r²SCAN", "program": "dft", "energy_above_hull_meV_per_atom": 17, "magnetic_order": "antiferromagnetic", "kind_of_order_is_decided_in_this_method": false}, "notes_on_the_results": {"notes": ["The calculation in r²SCAN+U (U = 5.4 eV on Eu) gave no ordering temperature. The response couldn't be completed, as happens where a moment dies on the finer mesh or the state is unstable, so there are no values.", "The remaining notes are on the crystal's structure and ground state.", "The magnetic order is undecided, since the lowest states are too close to rank with confidence.", "In its magnetic order, a distortion strains the crystal by up to 0.5% and shifts atoms by up to 0.03 Å, which is averaged out in the structure that is given."]}, "run_times": {"this_calculation": ["r²SCAN+U single point (18 atoms, 108 k-points, spin-polarised, light settings): 91 s on 4 vCPUs (Intel Xeon).", "r²SCAN+U single point with exchange couplings, stopped by an error (18 atoms, 196 k-points, spin-polarised): 9.9 min on 16 vCPUs (Intel Xeon).", "Together these used 2.8 vCPU-hours."]}}